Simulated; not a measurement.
{"property": "formation energy and charge levels of a defect in a 2D semiconductor or insulator", "host": "monolayer InSe (GaSe type)", "formula": "InSe", "defect": "Sb on a site of Se", "symbol": "Sb_Se", "series": ["Atoms on a site of Se, in monolayer InSe, with what is put in changing", "Monolayers with Sb on the site of an anion, with the host changing"], "method": "Plane-wave PAW DFT in our DFT code, on a free-standing monolayer that repeats only in its plane, with no symmetry and no vibrations. r²SCAN+rVV10 made 64 rough relaxations in a cell of 36 sites at one k-point, from different sites, remade bonds, random moves and net spins, and from the lowest neutral shapes among 120 relaxations in the learned potential PET-MAD and in another. r²SCAN+rVV10 relaxed the lowest few at each charge in the main cell of 144 sites at Γ, and HSE06, which has no dispersion here, relaxed the lowest few of those, and each charge's shape at the next. r²SCAN+rVV10 also tried HSE06's lowest. rev-vdW-DF2 relaxed only r²SCAN+rVV10's lowest, or failing that HSE06's. Each of these three functionals has its own lattice, which is held. Forces were brought under 0.025 eV/Å. The charges from −2 to +2 were tried. The screened hybrid is a single point on HSE06's structure. It is r²SCAN with a share of exact exchange that follows the sheet's calculated screening, from 14% at short range to 100% at long range. Spin–orbit coupling is only in the values that name it, which are single points with any moment along the normal. Each listed charge's lowest state in the main cell was tested by our DFT code's search for lower electronic states. A charged cell is corrected to a lone defect by our own form of the dielectric-slab correction (after Komsa and others, Phys. Rev. X 4, 031044), with r²SCAN+rVV10's static polarisabilities and the far atoms' potentials.", "lab_check_and_known_error": "This kind missed its lab check for levels, sites and ionisation energies, and passed it for the type of doping. The levels were measured by tunnelling in Mo and W dichalcogenides on substrates, while these sheets are free, and are themselves uncertain by 0.1 to 0.35 eV. With spin–orbit shifts added, HSE06's one-electron levels missed 21 measured depths by 0.30 eV on average (14% of the gap, against a mark of 10%), mostly by being shallower, and ordered 87% of clearly different pairs rightly. Its charge transition levels missed 12 by 0.29 eV (15%), the screened hybrid's by 0.27 (14%), and both ordered only 55% rightly. HSE06 had the measured type of doping in 24 of 26 cases, and the site, shape or spin in 10 of 14, some of them measured on thicker crystals, and two hosts' ionisation energies missed by 3% on average. Before doubtful measurements were set aside those were 25 of 29, 10 of 15 and, for three hosts, 6%. No formation energy was checked against a measurement. In r²SCAN+rVV10, and mostly in Mo and W dichalcogenides, a cell about twice as large moved formation energies and levels by 0.02 eV on average (under 1% of the mean energy or gap), though a shallow carrier's can move by 0.2. In that functional VASP repeated 49 formation energies to 0.02 eV on average (0.7% of their mean size), and 99 levels to under 0.01 eV (0.3% of the gap). In 59 cases from across this kind, a search with three times the starts found an HSE06 state that was over 0.1 eV lower (4% of a typical gap) at 10 of 195 charges, by up to 0.85 eV, though at none in a Mo or W dichalcogenide.", "definitions": "A defect counts as named while its guests stay near their sites and no other atom leaves its own by most of a bond. Other defects of the same atoms, such as swaps, weren't searched in full. Charge transition levels are thermodynamic, between the lowest shapes and spins found at each charge, and include the weakly screened energy of charging a sheet in vacuum. Of the band gaps, only the screened hybrid's and G₀W₀'s have that energy too, so a level just beyond another method's edge (a negative depth) can be inside a free sheet's gap. The screened hybrid's depths can be a few tenths of an eV too large, as its gap is mostly wider than G₀W₀'s and lacks spin–orbit coupling. A substrate or a dielectric would narrow the gap, and make donors and acceptors shallower. A carrier spreads over the cell if its mean weight on the outer half of the atoms is over 60% of that on all. A charge that is only such a carrier isn't counted, and a method that doesn't hold a charge has no value for its levels. A defect that is positive at mid-gap acts as a donor, and one that is negative as an acceptor, while a neutral one may still be a deep trap. There two charges are given where a level lies within 0.1 eV, and a neutral defect's spread carrier counts as given up. The screening length is 2π times the in-plane polarisability. One-electron levels are Kohn–Sham eigenvalues above that method's valence band, aligned by the far atoms with no charge correction. They're among the ten bands on either side of the last filled one, less those that spread over the cell. Without spin or spin–orbit coupling each holds two electrons. HSE06's solid reservoirs have r²SCAN+rVV10's cells, which are scaled to its own minimum unless they hold layers, chains or molecules. In a limit that is rich in one of the host's elements, the monolayer sets the other's, and no further compound is considered. A method in which the monolayer is unstable against its elements has no such limits. Heights count from the bent sheet, and nearest atoms are in Å from the defect's middle, with z along the normal. Moments are Hirshfeld's. A small v is a vacancy.", "notes": ["At the charge +2, r²SCAN+rVV10 didn't hold a further hole at the defect.", "At the charge -2, r²SCAN+rVV10 didn't hold a further electron at the defect.", "In HSE06 the charge +1 is stable over less than 0.15 eV, which is within the method's error."], "host_values": {"lattice_constants_Å": {"HSE06": [4.039], "r²SCAN+rVV10": [4.007], "rev-vdW-DF2": [4.049]}, "bonds_in_HSE06_Å": {"In–Se": [2.65], "In–In": [2.8]}, "band_gap_eV": {"HSE06": 2.27, "screened hybrid": 3.18, "r²SCAN+rVV10": 2.07, "rev-vdW-DF2": 1.46, "r²SCAN+rVV10 with spin–orbit coupling": 2.05, "G₀W₀ from r²SCAN, on HSE06's structure": 3.02}, "valence_band_from_the_vacuum_eV": {"HSE06": -6.43, "screened hybrid": -6.95, "r²SCAN+rVV10": -6.27, "rev-vdW-DF2": -6.16, "r²SCAN+rVV10 with spin–orbit coupling": -6.24}, "static_screening_length_in_r²SCAN+rVV10_Å": 40.1, "carriers_trapped_by_the_perfect_sheet": {"about": "In the same cells and methods, the sheet with no defect was searched for a pair of holes or of electrons that traps itself, from joined atoms and broken bonds, and in HSE06 for a single carrier, from a few distortions. A positive depth means that they are lower trapped than in the band, and a negative one that the state is metastable. No barrier to trapping was calculated, and none of this was checked against a measurement.", "states": [{"carriers": "a hole", "structure_in_HSE06": "No bond is made or broken. The largest moment is 0.09 μB, on Se.", "transition": "(+1/0)", "above_the_valence_band_eV": {"HSE06": -0.24, "screened hybrid": 0.2}}, {"carriers": "two holes", "structure_in_HSE06": "One In lies 1.09 Å outwards from a site of In, with 3 Se at 2.52 Å. One In lies 1.09 Å outwards from a site of In, with 3 Se at 2.52 Å. Those two sites are 2.80 Å apart, one above the other.", "transition": "(+2/0)", "above_the_valence_band_eV": {"HSE06": -0.41, "screened hybrid": -0.05, "r²SCAN+rVV10": -0.74}}]}, "formation_energy_eV_per_formula_unit": {"HSE06": -1.29, "r²SCAN+rVV10": -1.2, "rev-vdW-DF2": -0.89}}, "formation_energy_when_neutral_eV": {"from solid Sb (R-3m) and solid Se (P3_121)": {"HSE06": 2.21, "r²SCAN+rVV10": 2.26, "rev-vdW-DF2": 2.02}, "on the two limits": "They are lower bounds, since a guest's own compounds with the host's elements may form first, which can raise them by several eV.", "In-rich, with Sb from solid Sb (R-3m)": {"HSE06": 0.92, "r²SCAN+rVV10": 1.06, "rev-vdW-DF2": 1.13}, "Se-rich, with Sb from solid Sb (R-3m)": {"HSE06": 2.21, "r²SCAN+rVV10": 2.26, "rev-vdW-DF2": 2.02}}, "charge_with_the_Fermi_level_at_mid_gap": {"HSE06": "0 or -1", "screened hybrid": "0 or -1", "r²SCAN+rVV10": "-1", "rev-vdW-DF2": "0 or -1"}, "charges_stable_within_the_gap": {"HSE06": [1, 0, -1], "screened hybrid": [1, 0, -1]}, "charge_transition_levels": [{"transition": "(+1/0)", "from_the_vacuum_eV": {"HSE06": -6.38, "screened hybrid": -6.5, "r²SCAN+rVV10": -6.36, "rev-vdW-DF2": -6.25, "r²SCAN+rVV10 with spin–orbit coupling": -6.32}, "above_the_valence_band_eV": {"HSE06": 0.05, "screened hybrid": 0.44, "r²SCAN+rVV10": -0.09, "rev-vdW-DF2": -0.1, "r²SCAN+rVV10 with spin–orbit coupling": -0.08}, "below_the_conduction_band_eV": {"HSE06": 2.22, "screened hybrid": 2.73, "r²SCAN+rVV10": 2.16, "rev-vdW-DF2": 1.56, "r²SCAN+rVV10 with spin–orbit coupling": 2.13}}, {"transition": "(0/-1)", "from_the_vacuum_eV": {"HSE06": -5.38, "screened hybrid": -5.41, "r²SCAN+rVV10": -5.39, "rev-vdW-DF2": -5.45, "r²SCAN+rVV10 with spin–orbit coupling": -5.37}, "above_the_valence_band_eV": {"HSE06": 1.06, "screened hybrid": 1.53, "r²SCAN+rVV10": 0.88, "rev-vdW-DF2": 0.71, "r²SCAN+rVV10 with spin–orbit coupling": 0.87}, "below_the_conduction_band_eV": {"HSE06": 1.21, "screened hybrid": 1.64, "r²SCAN+rVV10": 1.19, "rev-vdW-DF2": 0.75, "r²SCAN+rVV10 with spin–orbit coupling": 1.18}}], "agreement_of_the_methods": "HSE06, r²SCAN+rVV10 and rev-vdW-DF2 agree on the sign of the formation energy from the elements, and span 0.24 eV, or 11% of the largest. HSE06, screened hybrid, r²SCAN+rVV10 and rev-vdW-DF2 agree on its charge at mid-gap, though a level lies close to there. From the vacuum, the 4 functionals' (+1/0) levels span 0.25 eV, or 11% of HSE06's gap. From the vacuum, the 4 functionals' (0/-1) levels span 0.07 eV, or 3% of HSE06's gap.", "states": [{"charge": 1, "method": "HSE06", "net_spin_μB": 0, "structure": "One Sb lies 0.31 Å inwards from a site of Se, with 3 In at 2.75 Å.", "Bader_charges_e": ["Sb -0.25"], "one_electron_levels_in_the_gap_eV": {"HSE06": ["0.62: empty, 39% on Sb, 32% on In, 28% on Se"], "r²SCAN+rVV10 with spin–orbit coupling": ["0.33 (×2): empty"]}, "charge_correction_eV": 0.7, "nearest_atoms": ["Sb 0.00 0.00 2.41", "In 2.25 1.30 1.51", "In 0.00 -2.60 1.50", "In -2.25 1.30 1.51", "Se 2.09 -3.61 2.70", "Se -2.09 3.62 2.70", "Se -4.17 0.00 2.70", "Se -2.09 -3.61 2.70", "Se 4.18 0.00 2.70", "Se 2.09 3.62 2.70"], "next_states_found": [{"higher_by_eV": {"HSE06": 0.18}, "net_spin_μB": 0, "structure": "One Sb lies 0.63 Å outwards and 0.47 Å sideways from a site of Se, with 1 Se at 2.70 Å and 3 In at 2.85, 2.98 and 3.23 Å. Around a taken site of Se, In–In has closed from 4.04 to 3.49 Å. Of the host's atoms, these have drawn apart: In–Se from 2.65 to 3.87 Å."}, {"higher_by_eV": {"HSE06": 0.24}, "net_spin_μB": 2, "structure": "One Sb lies 0.05 Å outwards and 0.06 Å sideways from a site of Se, with 3 In at 2.79 Å."}]}, {"charge": 0, "method": "HSE06", "net_spin_μB": 1, "structure": "One Sb lies on a site of Se, with 3 In at 2.77 Å.", "largest_moments_μB": ["Sb 0.54"], "Bader_charges_e": ["Sb -0.34"], "one_electron_levels_in_the_gap_eV": {"HSE06": ["0.20: up, filled, 42% on Se, 35% on In, 23% on Sb", "0.04 (×2): down, filled, 55% on Se, 36% on In, 8% on Sb", "1.11: down, empty, 44% on Sb, 35% on In, 20% on Se"], "r²SCAN+rVV10 with spin–orbit coupling": ["0.02 (×2): filled", "0.09: filled", "0.21: filled", "0.74: empty"]}, "nearest_atoms": ["Sb 0.00 0.00 2.77", "In 2.16 1.25 1.55", "In 0.00 -2.49 1.55", "In -2.16 1.25 1.55", "Se -2.08 3.61 2.73", "Se 2.09 -3.60 2.73", "Se 4.16 0.00 2.73", "Se 2.08 3.61 2.73", "Se -4.16 0.00 2.73", "Se -2.09 -3.60 2.73"], "next_states_found": [{"higher_by_eV": {"HSE06": 0.31}, "net_spin_μB": 1, "structure": "One Sb lies 0.53 Å outwards and 0.05 Å sideways from a site of Se, with 3 In at 2.81, 2.91 and 2.93 Å."}]}, {"charge": -1, "method": "HSE06", "net_spin_μB": 0, "structure": "One Sb lies 0.49 Å outwards from a site of Se, with 3 In at 2.78 Å.", "Bader_charges_e": ["Sb -0.37"], "one_electron_levels_in_the_gap_eV": {"HSE06": ["0.02 (×2): filled, 64% on Se, 33% on In", "0.22 (×2): filled, 43% on Se, 36% on In, 20% on Sb", "0.47: filled, 38% on In, 34% on Se, 28% on Sb"], "r²SCAN+rVV10 with spin–orbit coupling": ["0.01 (×2): filled", "0.05 (×2): filled", "0.15 (×2): filled", "0.32 (×2): filled", "0.46 (×2): filled"]}, "charge_correction_eV": 0.68, "nearest_atoms": ["Sb 0.00 0.00 3.27", "In 0.00 -2.24 1.63", "In -1.95 1.13 1.63", "In 1.95 1.13 1.63", "Se 2.07 -3.57 2.72", "Se -2.07 -3.57 2.72", "Se -2.06 3.58 2.72", "Se 4.13 -0.01 2.72", "Se 2.06 3.58 2.72", "Se -4.13 -0.01 2.72"]}], "lowest_neutral_shapes_of_the_search": [{"method": "r²SCAN+rVV10, roughly, in the small cell", "above_the_lowest_eV": 0.0, "net_spin_μB": 1, "structure": "One Sb lies 0.05 Å outwards from a site of Se, with 3 In at 2.75 Å."}, {"method": "r²SCAN+rVV10, roughly, in the small cell", "above_the_lowest_eV": 0.08, "net_spin_μB": 1, "structure": "One Sb lies 0.50 Å outwards from a site of Se, with 3 In at 2.80, 2.89 and 2.92 Å."}], "run_times": ["r²SCAN+rVV10 single point in our DFT code (36 atoms): 12 s on 4 vCPUs (AMD EPYC).", "r²SCAN+rVV10 rough relaxations of the search, up to eight in turn, in our DFT code, 17 runs (36 atoms): 27 to 3,056 s each on 4 vCPUs (AMD EPYC, Intel Xeon).", "relaxations with a learned potential, and not DFT (36 atoms): 10 s on one shared H100.", "relaxations with the learned potential PET-MAD, and not DFT (36 atoms): 64 s on 16 vCPUs (AMD EPYC).", "r²SCAN+rVV10 single point in our DFT code, 5 runs (144 atoms): 79 to 193 s each on 16 vCPUs (AMD EPYC, Intel Xeon).", "r²SCAN+rVV10 relaxation in our DFT code, 10 runs (144 atoms): 135 to 532 s each on 16 vCPUs (AMD EPYC, Intel Xeon).", "HSE06 single point in our DFT code (144 atoms): 15 s on one H200.", "HSE06 relaxation in our DFT code, 9 runs (144 atoms): 13 to 26 s each on one H200.", "HSE06 relaxation in our DFT code (144 atoms): 627 s on 16 vCPUs (Intel Xeon).", "HSE06 search for a lower electronic state in our DFT code, 3 runs (144 atoms): 43 to 58 s each on one H200.", "r²SCAN+rVV10 search for a lower electronic state in our DFT code, in which at least one calculation stopped for want of memory (144 atoms): 270 s on 16 vCPUs (Intel Xeon).", "r²SCAN+rVV10 search for a lower electronic state in our DFT code (144 atoms): 21 s on one H200.", "screened hybrid single point in our DFT code (144 atoms): 53 s on one H200.", "screened hybrid single point with a search for a lower electronic state in our DFT code, 3 runs (144 atoms): 67 to 165 s each on one H200.", "rev-vdW-DF2 single point in our DFT code (144 atoms): 48 s on 16 vCPUs (AMD EPYC).", "rev-vdW-DF2 relaxation with a search for a lower electronic state in our DFT code, 3 runs (144 atoms): 85 to 256 s each on 16 vCPUs (AMD EPYC, Intel Xeon).", "r²SCAN+rVV10 spin–orbit single point in our DFT code (144 atoms): 18 s on one H200.", "r²SCAN+rVV10 spin–orbit single point with a search for a lower electronic state in our DFT code, 3 runs (144 atoms): 15 to 42 s each on one H200.", "r²SCAN+rVV10 search for a lower electronic state in our DFT code, 2 runs (144 atoms): 209 to 317 s each on 16 vCPUs (AMD EPYC)."]}